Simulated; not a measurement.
{"step": "C2H5* → CH3* + CH2*", "face": "RuAl(100)", "about": "Part of a network of reactions for the thermal atomic layer deposition of RuAl on itself. The slab was cut from the crystal at rev-vdW-DF2's lattice (a = 2.993 Å), and is 8.8 Å thick, with its lowest 57% of atoms held and Al outermost. In rev-vdW-DF2 it had the lowest surface energy of 8 endings of 5 low-index faces that aren't polar, each in its smallest cell, at chemical potentials midway between those of the film's equilibria with its two neighbouring solids. In rev-vdW-DF2's tests of this slab with Cl, CO and an adatom, a finer k-mesh than the energies' moved an energy of adsorption by up to 0.02 eV (0.9%), a wider cell (where the site was the same) by 0.02 eV (0.9%), and more held layers by 0.02 eV (1.2%), where the percentages are of those energies' mean size.", "method": "Plane-wave PAW DFT in our DFT code. rev-vdW-DF2 made the structures and vibrations, from starts that learned potentials proposed, and r²SCAN+rVV10, optB88-vdW and RPBE are single points on those structures. optB88-vdW is close kin to rev-vdW-DF2, so their agreement shows little, and RPBE has no dispersion, so it binds large fragments too weakly. A star marks what is adsorbed. Each fragment is alone in its cell on a clean face, where a film that grows is crowded and rough. Energies are electronic, with no zero-point energy unless they say so. The slab is Al48Ru36, with its lowest 48 atoms held, in a cell of 1.07 nm² by 25 Å, with a dipole correction. Its k-mesh is 2×2 shifted for structures and 3×3 for energies, which are extrapolated from a Gaussian smearing of 0.2 eV. Each energy had a search for lower electronic states. rev-vdW-DF2's also tested for a magnet, and the other methods have spin only where it found one. Wavenumbers are with the slab held still, so by the reduced mass the stretch of a bond to one of its atoms is too low, by up to about half where that atom is much the lighter. Reactants and products are each at their lowest found, and apart, from runs that aren't among those timed here. Atoms count as bonded within 1.22 times the sum of their covalent radii plus 0.1 Å, and hollows of different stacking aren't told apart.", "search": "The learned potential PET-MAD began 18 scans and 40 guesses with the bonds half made, and refined the lowest, which it also tried at 24 other places. Another learned potential climbed from 32 copies of the lowest tops. DFT tried 3 of the lowest paths, and a lower one may exist. Moves between sites and conformers are taken to be faster than the step. One calculator jumped between all these structures, which is the likely cause of any warning on its trajectory's energy.", "known_errors": ["Against 15 barriers of small molecules on Ru, Rh, Ir and NiAl, derived from measurements (three are those of functionals that match molecular beams, one of them RPBE), the mean absolute error was 0.41 eV (46% of the mean size) in rev-vdW-DF2, 0.50 (55%) in r²SCAN+rVV10, 0.35 (39%) in optB88-vdW and 0.16 (18%) in RPBE. On average rev-vdW-DF2 put the 7 from the gas 0.56 eV (77%) too low, the 5 splittings on the surface 0.29 eV (31%) too low and the 3 recombinations 0.28 eV (22%) too high. In rev-vdW-DF2, 29 differences between them of over 0.2 eV (0.87 on average) were 58% off, and 86% had the right sign. So rev-vdW-DF2 missed our pass mark (0.2 eV and 25%, with differences under 50% off and 85% right in sign). RPBE met it. Trends between faces are barely tested. No measured case had a halogen, a precursor or a large ligand, or was on Mo or a silicide.", "A random 162 steps were searched again on PET-MAD alone, about three times as hard and from another seed. In rev-vdW-DF2 its top was over 0.1 eV lower (about 14% of a typical barrier) in 24, and that much higher in 11. Only 10 of the lower ones were converged saddles that lead to the products, and those were at most 0.5 eV lower.", "As a test of the program alone, VASP made r²SCAN+rVV10 single points on the same structures for 1099 steps of smaller fragments without spin. Its barriers differed from our DFT code's by a mean 0.004 eV (0.6% of their mean size), and by at most 0.03."], "outcome": "The top is a saddle that was converged on DFT's forces, with a negative curvature along its mode. DFT relaxations from its two sides gave the structures before and after it. Those could stop at 0.05 eV/Å, so either may be a shelf and no true minimum.", "top_above_the_reactants_eV": {"rev-vdW-DF2": 2.32, "r²SCAN+rVV10": 2.43, "optB88-vdW": 2.29, "RPBE": 2.38, "range": "0.14 eV, 6% of their mean size (0.14 eV without RPBE)"}, "reaction_energy_eV": {"rev-vdW-DF2": 0.43, "r²SCAN+rVV10": 0.6, "optB88-vdW": 0.34, "RPBE": 0.4, "range": "0.26 eV, 59% of their mean size (0.26 eV without RPBE)", "signs": "agree"}, "rates": {"about": "By transition-state theory, at kT/h over the highest in free energy of the top and the two sides, with no tunnelling, diffusion or count of equivalent paths. Where two fragments meet, a constant is per site, and is to be multiplied by both coverages. The adsorbate's atoms vibrate harmonically on a rigid slab, with imaginary modes and those under 50 cm⁻¹ raised to that, which understates the entropy of what is loosely bound.", "°C": [200, 300, 400], "forward": {"rev-vdW-DF2_zero_point_change_to_the_top_eV": -0.14, "rev-vdW-DF2_prefactor_over_the_top_at_300_°C_per_s": "1.1e+13", "log10_rate_constant_per_s": {"rev-vdW-DF2": [-10.3, -6.1, -3.2], "r²SCAN+rVV10": [-11.5, -7.1, -4.0], "optB88-vdW": [-9.9, -5.8, -2.9], "RPBE": [-10.9, -6.7, -3.6], "range": [1.6, 1.3, 1.1], "range_without_RPBE": [1.6, 1.3, 1.1]}}, "backward": {"rev-vdW-DF2_zero_point_change_to_the_top_eV": -0.02, "rev-vdW-DF2_prefactor_over_the_top_at_300_°C_per_s": "6.9e+12", "log10_rate_constant_per_s": {"rev-vdW-DF2": [-7.1, -3.6, -1.1], "r²SCAN+rVV10": [-6.5, -3.1, -0.7], "optB88-vdW": [-7.8, -4.1, -1.6], "RPBE": [-8.1, -4.4, -1.8], "range": [1.6, 1.3, 1.1], "range_without_RPBE": [1.3, 1.0, 0.9]}}}, "in_rev-vdW-DF2": {"apart": {"C2H5*": "C to 1 Al", "CH2*": "C to 2 Al", "CH3*": "C to 1 Al"}, "along_the_path": {"before": {"eV_against_the_top_on_the_structures_mesh": -2.3, "parting_C1–C4_Å": 1.53, "bonded": "C to 1 Al"}, "top": {"eV_against_the_top_on_the_structures_mesh": 0.0, "parting_C1–C4_Å": 2.31, "bonded": "C to 1 Al (×2)"}, "after": {"eV_against_the_top_on_the_structures_mesh": -1.79, "parting_C1–C4_Å": 4.55, "bonded": "C to 2 Al; C to 1 Al"}}, "at_the_top": {"bonds_to_the_slab_Å": {"C1–Al(s)": [1.99], "C4–Al(s)": [2.16]}, "own_bonds_Å": {"C1–H2": 1.1, "C1–H3": 1.1, "C4–H5": 1.09, "C4–H6": 1.1, "C4–H7": 1.11}, "bader_charge_e": -1.23, "bader_charges_e": {"C1": -0.7, "H2": 0.01, "H3": 0.0, "C4": -0.53, "H5": 0.01, "H6": -0.0, "H7": -0.02}, "work_function_eV": {"clean": 3.36, "with_it": 3.52}, "moment_of_the_cell_μB": 0.29, "largest_move_of_a_slab_atom_Å": 0.3, "wavenumbers_cm-1": "530i 89 107 114 131 311 410 514 590 661 728 899 1115 1328 1345 1401 2795 2950 3006 3033 3068", "structure_Å": "C1 0.00 0.00 2.03; H2 -0.47 -0.73 2.70; H3 0.54 0.76 2.62; C4 -1.95 1.17 2.42; H5 -1.32 1.63 3.19; H6 -2.50 0.31 2.84; H7 -2.69 1.95 2.14; Al(s) 0.59 -0.45 0.18; Al(s) -1.75 1.11 0.27"}}, "run_times": ["a search for a fragment's poses with the learned potential PET-MAD (91 atoms): 183 s on 16 vCPUs (AMD EPYC).", "a search for a step's saddles with the learned potential PET-MAD (91 atoms): 1,107 s on 16 vCPUs (AMD EPYC).", "rev-vdW-DF2 search for a saddle and its ends in our DFT code, with the learned potential PET-MAD choosing the steps (91 atoms): 1,248 s on 16 vCPUs (AMD EPYC).", "rev-vdW-DF2 relaxation of a slab in our DFT code (84 atoms): 28 s on 16 vCPUs (AMD EPYC).", "rev-vdW-DF2 single point on a slab in our DFT code, with a search for lower electronic states, 3 runs (84 to 91 atoms): 19 to 564 s each on 16 vCPUs (AMD EPYC).", "r²SCAN+rVV10 single point on a slab in our DFT code, with a search for lower electronic states, 2 runs (84 to 91 atoms): 89 to 342 s each on 16 vCPUs (AMD EPYC).", "optB88-vdW single point on a slab in our DFT code, with a search for lower electronic states, 2 runs (84 to 91 atoms): 42 to 280 s each on 16 vCPUs (AMD EPYC).", "RPBE single point on a slab in our DFT code, with a search for lower electronic states, 2 runs (84 to 91 atoms): 21 to 209 s each on 16 vCPUs (AMD EPYC).", "searches for saddles and their ends with a learned potential, and not DFT (91 atoms): 26 s on one shared H100.", "rev-vdW-DF2 force constants of an adsorbate by finite differences in our DFT code, 2 runs (91 atoms): 265 to 441 s each on 16 vCPUs (AMD EPYC)."]}